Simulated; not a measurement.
{"formula": "ZrTi4S8", "space_group": "R-3m", "property": "band gap", "method": {"name": "HSE06, without phonons or spin–orbit coupling", "program": "dft", "known_error": "In our tests HSE06 left no gap in two magnets that are measured to have one of about 1 eV or more."}, "notes": ["The calculation keeps the crystal's symmetry, so it could miss a gap that needs orbitals or charges to order, or atoms to pair."], "caution": "Some of these results are doubtful; see the notes after them.", "values": {"band_gap_eV": 0.0, "sizes_of_the_largest_moments_within_atomic_spheres_μB": {"Ti": 0.6}}, "structure": {"cell": {"a": 6.912, "c": 17.806}, "sites": [["Zr", "3a", 0, 0, 0], ["Ti", "3b", 0, 0, 0.5], ["Ti", "9d", 0.5, 0, 0.5], ["S", "6c", 0, 0, 0.2436], ["S", "18h", 0.1634, 0.8366, 0.5813]], "relaxed_in": "r²SCAN", "starting_structure": "a calculated one from the Alexandria database"}, "ground_state": {"method": "r²SCAN", "program": "dft", "energy_above_hull_meV_per_atom": 21, "band_gap_eV": 0.0, "magnetic_order": "ferromagnetic", "kind_of_order_is_decided_in_this_method": false}, "notes_on_the_results": {"notes": ["It isn't counted as a half-metal in HSE06: the majority spin has a gap of 0.47 eV, but the Fermi level lies at or beyond its lower edge.", "HSE06's state is the lower of two that were found with the d or f orbitals filled differently, by 8 meV per atom.", "HSE06's run for the gap ends with other moments than the ground state's: the net moment per formula unit goes from 0.83 to 1.76 μB, the moment on one Ti goes from 0.08 to 0.59 μB and some moments are opposed to the others.", "The remaining notes are on the crystal's structure and ground state.", "The magnetic order is undecided, since the lowest states are too close to rank with confidence. DFT often gives a metal weak moments that the real one lacks, so this one's may not be real."]}, "run_times": {"this_property": ["HSE06 single point with band energies, 2 runs (13 atoms, 4×4×4 k-mesh, bands at 3 k-points, spin-polarised): 5.7 to 7.0 min each on 16 vCPUs (AMD EPYC).", "PBEsol+U single point, 3 runs (13 atoms, 16 k-points, spin-polarised): 10 to 11 s each on 4 vCPUs (AMD EPYC), summing to 31 s.", "PBEsol+U search for the lowest filling of the orbitals (13 atoms, 16 k-points, spin-polarised, light settings): 76 s on 4 vCPUs (AMD EPYC).", "PBEsol+U single point, 3 runs (13 atoms, 16 k-points, spin-polarised): 9 to 11 s each on 4 vCPUs (AMD EPYC), summing to 30 s.", "Together these used 3.5 vCPU-hours."]}}